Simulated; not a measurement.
{"formula": "Hf2S", "space_group": "P6_3/mmc", "property": "pair of antisites", "of": {"defect": "Hf and S on each other's sites", "charge": 0}, "method": {"name": "r²SCAN supercell, relaxed in a fixed cell", "program": "dft", "known_error": "It wasn't checked against measurement; in seven tests a larger cell changed it by up to 0.34 eV, and may change it by more where the two atoms aren't neighbours or leave their sites."}, "notes": ["Two nearby atoms of unlike elements, from among Hf and S, were exchanged in a supercell of 54 atoms that repeats every 10.1 Å, and all atoms were relaxed in the fixed cell.", "The values leave out spin–orbit coupling."], "values": {"energy_to_exchange_two_nearby_atoms_eV": 7.66}, "structure": {"cell": {"a": 3.381, "c": 11.74}, "sites": [["Hf", "4f", "1/3", "2/3", 0.1005], ["S", "2b", 0, 0, 0.25]], "relaxed_in": "r²SCAN", "starting_structure": "a calculated one from the Materials Project"}, "ground_state": {"method": "r²SCAN", "program": "dft", "energy_above_hull_meV_per_atom": 0, "magnetic_order": "none"}, "notes_on_the_results": {"notes": ["The cheapest pair that stays exchanged is Hf–S (4.55 Å), whose exchange takes 7.66 eV.", "The mean distance to the atoms that were nearest to each site goes from 2.63 to 3.20 Å with S on Hf's site (3 S, which end at 3.03 to 3.54 Å) and from 2.63 to 2.87 Å with Hf on S's site (6 Hf, which end at 2.74 to 3.15 Å). The distances that shorten by 0.4 Å or more, to under 3.6 Å, are 1 Hf–S from 3.06 to 2.46 Å, 2 Hf–S from 3.06 to 2.63 Å, 4 Hf–S from 3.38 to 2.69 Å and 1 Hf–Hf from 4.28 to 3.57 Å. Besides, 1 S and 1 Hf move by 0.7 to 0.9 Å.", "A learned potential (PET-OMat) gave DFT its first guesses, and found no other low minimum by pushing the atoms around this pair, leaving aside any in which it goes back. Also relaxed: Hf–S (4.28 Å) from a pushed guess, 0.29 eV higher; Hf–S (4.28 Å) from its first guess, 0.68 eV higher. Hf–S (2.63 Å) doesn't count, since on relaxing one of the two atoms goes back to its own site. The relaxation kept any symmetry that the pair has, which may be all that stops its atoms from going back."]}, "run_times": {"this_property": ["The learned potential PET-OMat, relaxations of a supercell with an antisite pair, 2 runs (54 atoms): 21 s (1 defect position) and 57 s (2 defect positions) on 16 vCPUs (AMD EPYC).", "r²SCAN relaxation in a fixed cell, 5 runs (54 atoms, 3×3×3 k-mesh): from 95 s (4 steps) to 4.4 min (13 steps) on 16 vCPUs (AMD EPYC), summing to 16 min.", "r²SCAN single point, 2 runs (6 atoms): 4 s (243 k-points) and 10 s (1,620 k-points) on 4 vCPUs (AMD EPYC).", "r²SCAN single point (54 atoms, 180 k-points): 5.5 min on 16 vCPUs (AMD EPYC).", "Together these used 6.0 vCPU-hours.", "Its runs, timed or not, include those on the perfect crystal."]}}